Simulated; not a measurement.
{"formula": "BaEuZn2O2Se2", "space_group": "P3m1", "property": "relaxed structure and formation energy", "method": {"name": "r²SCAN", "program": "dft", "known_error": "On compounds other than oxides and halides in our tests, it missed measured formation enthalpies by 0.06 eV per atom and volumes by 1.6% on average. Its competing phases and elements may have used any of our builds. Put on one zero, their energies agreed within 0.13 meV per atom in nine of ten, but about one magnetic run in fifty ended in another state."}, "notes": ["A learned potential took the relaxation's first steps, and DFT finished it. No distortion of lower symmetry was looked for, except any that an order of spins or orbitals brings, so the crystal may be unstable against one.", "The hull is built from a list of measured and predicted phases of these elements, in the same method. Most of those were relaxed by a learned potential and then loosely by DFT, which in a few left the potential's cell as it was.", "The states at the Fermi level are averaged over about 0.1 eV.", "A label such as Zn1 counts that element's sites, in the structure's order.", "Our list of phases has no other structure of this formula, so none was compared.", "r²SCAN can make the volume of a compound of divalent Eu 5% too small.", "r²SCAN can choose the wrong magnetic order in a metal."], "caution": "Some of these results are doubtful; see the notes after them.", "values": {"formation_energy_eV_per_atom": -1.975, "energy_above_hull_meV_per_atom": 39, "cohesive_energy_eV_per_atom": 4.21, "band_gap_eV": 0.0, "states_at_fermi_level_per_eV_per_atom": 0.21, "unenhanced_sommerfeld_coefficient_mJ_per_K2_per_mol_of_atoms": 0.49, "density_g_per_cm3": 5.88, "volume_Å3_per_atom": 21.53, "magnetic_order": "ferromagnetic", "kind_of_order_is_decided_in_this_method": false, "net_moment_μB_per_formula_unit": 6.96, "dimensions_of_bonding": 3, "is_polar": true, "nearest_neighbours_Å": {"Zn–O": 1.9, "Eu–O": 2.43, "Ba–O": 2.51, "Zn–Se": 2.51}, "neighbours": {"Ba": "3 O at 2.51 Å and 3 Se at 3.52 Å [1 more Se at 3.65 Å]", "Eu": "3 O at 2.43 Å and 4 Se (3 at 3.30 and 1 at 3.38 Å)", "Zn1 and Zn2": "1 O at 1.90 Å and 3 Se at 2.51 to 2.52 Å [ZnOSe₃ tetrahedron]", "O1": "1 Zn at 1.90 Å and 3 Eu at 2.43 Å", "O2": "1 Zn at 1.90 Å and 3 Ba at 2.51 Å", "Se1": "3 Zn at 2.52 Å and 3 Eu at 3.30 Å", "Se2": "3 Zn at 2.51 Å, 1 Eu at 3.38 Å and 3 Ba at 3.52 Å"}, "shortest_distances_of_other_pairs_Å": {"Eu–Zn": 3.44, "Ba–Zn": 3.62}, "lowest_mixture_of_other_formulas": [{"formula": "Ba2ZnSe3", "space_group": "Pnma", "share_of_atoms": 0.375, "formation_energy_eV_per_atom": -1.881, "structure_is_from": "the Materials Project"}, {"formula": "Eu3O3Se", "space_group": "C2/m", "share_of_atoms": 0.285, "formation_energy_eV_per_atom": -2.963, "structure_is_by_analogy": true}, {"formula": "ZnO", "space_group": "P6_3mc", "share_of_atoms": 0.256, "formation_energy_eV_per_atom": -1.636, "structure_is_from": "the Materials Project"}, {"formula": "ZnSe", "space_group": "F-43m", "share_of_atoms": 0.044, "formation_energy_eV_per_atom": -0.851, "structure_is_from": "the Materials Project"}, {"formula": "Eu4Zn51", "space_group": "R-3", "share_of_atoms": 0.041, "formation_energy_eV_per_atom": -0.227, "structure_is_from": "the Materials Project"}], "energy_above_that_mixture_meV_per_atom": 39}, "structure": {"cell": {"a": 4.08, "c": 11.952}, "sites": [["Ba", "1a", 0, 0, 0], ["Eu", "1b", "1/3", "2/3", 0.5009], ["Zn", "1c", "2/3", "1/3", 0.2915], ["Zn", "1c", "2/3", "1/3", 0.7696], ["O", "1c", "2/3", "1/3", 0.4504], ["O", "1c", "2/3", "1/3", 0.9282], ["Se", "1a", 0, 0, 0.6948], ["Se", "1b", "1/3", "2/3", 0.2184]], "relaxed_in": "r²SCAN", "before_relaxation": {"source": "a calculated one from the Open Quantum Materials Database", "space_group": "P3m1", "cell": {"a": 4.054, "c": 11.985}, "sites": [["Ba", "1a", 0, 0, 0], ["Eu", "1b", "1/3", "2/3", 0.4982], ["Zn", "1c", "2/3", "1/3", 0.294], ["Zn", "1c", "2/3", "1/3", 0.7642], ["O", "1c", "2/3", "1/3", 0.4531], ["O", "1c", "2/3", "1/3", 0.9251], ["Se", "1a", 0, 0, 0.6875], ["Se", "1b", "1/3", "2/3", 0.2167]]}}, "notes_on_the_results": {"notes": ["Through its 3 O and 3 Se, Ba shares edges with 6 Ba and 3 Zn, and corners with 3 Eu and 6 Zn. Through its 3 O and 4 Se, Eu shares edges with 6 Eu and 6 Zn, and corners with 3 Ba and 3 Zn. Through its 1 O and 3 Se, Zn1 shares edges with 3 Ba and 3 Eu, and corners with 3 Ba and 6 Zn (Zn–Se–Zn 109°). Through its 1 O and 3 Se, Zn2 shares edges with 3 Eu, and corners with 3 Ba, 3 Eu and 6 Zn (Zn–Se–Zn 108°).", "The formation energy is relative to bcc Ba, distorted bcc Eu (antiferromagnetic in r²SCAN), hcp Zn, O₂ molecules and trigonal Se.", "The magnetic order is undecided, since the lowest states are too close to rank with confidence.", "It has no gap, as the valence and conduction bands overlap, by at least 0.42 eV. r²SCAN puts europium's filled 4f states too high, which often closes a gap, and then makes its magnetic order unreliable. In that functional the crystal's electrons nearly fill whole bands, so the real one may well be a semiconductor."]}, "run_times": {"relaxation_and_ground_state": ["The learned potential PET-OMat, first guess at the structure, which DFT may not use (8 atoms): 6 s on 4 vCPUs (AMD EPYC).", "r²SCAN single point, 10 runs (spin-polarised): from 19 s (8 atoms, 225 k-points, light settings) to 51 s (8 atoms, 288 k-points, light settings) on 4 vCPUs (Intel Xeon), summing to 5.0 min.", "r²SCAN single point, 7 runs (spin-polarised): from 6 s (16 atoms, 144 k-points, light settings) to 36 s (32 atoms, 72 k-points, light settings) on 16 vCPUs, summing to 2.9 min.", "r²SCAN relaxation (8 atoms, 225 k-points, spin-polarised, 5 steps): 16 s on 16 vCPUs (Intel Xeon).", "r²SCAN single point with band energies, 3 runs (8 atoms, 576 k-points, spin-polarised): from 17 s (bands at 16 k-points) to 65 s (bands at 565 k-points) on 16 vCPUs (Intel Xeon), summing to 2.1 min.", "Together these used 1.7 vCPU-hours."]}}